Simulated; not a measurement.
{"material": "amorphous SiO₂/largely crystalline HfO₂ with an oxide layer of 75% B and 25% La", "family": "dipole layers between amorphous silica and largely crystalline hafnia", "design": {"dopant": "B", "codopant": "La", "share": 25}, "added_cations_1e14_per_cm2": {"B": 5.44, "La": 1.81}, "method": "Learned potentials made this structure. NEP89 quenched the two films, and PET-MAD relaxed them, and then, with every mass set to 25 u, melted the middle of the stack at 5000 K, held it at 3200 K for 4.5 ps, cooled it to 1400 K in 9 ps and then to 100 K, and relaxed it. r²SCAN at 500 eV (PAW, Γ point, dipole correction) then relaxed it for up to 12 steps, towards 0.12 eV/Å. Atoms tagged 0 stayed where the potentials put them, and those tagged 2 moved as one body. The undoped stacks' and crystalline oxides' values were calculated beforehand in the DFT code, with the same PAW files. A threshold shift is the vacuum step of a blank, which is the same stack with a layer of HfO₂, less this stack's.", "check_against_measurements": "This method missed its check: for six elements, differences between mean shifts were 0.32 V off, where 0.25 was allowed and predicting no change gives 0.44. That supports a large change's direction, and not its size. The other quantities are unchecked.", "limits": "There is no silicon channel, gate metal or fixed charge, and the layer was put at the interface by hand. The potentials have no explicit long-range electrostatics. PET-MAD's energies favour large dipoles more than r²SCAN's do, so it probably exaggerates differences between layers. The slab's free faces can set its gap. The melt's height is fixed by an assumed volume for each oxide, which the added thickness mostly repeats.", "note": "This is one small glass. Its step scatters from glass to glass by 0.6 to 1.2 V, depending on the layer, so only the mean of many is a prediction. A state's shares are as the DFT code divides it among the atoms, and another division would give other shares.", "zero_of_the_shifts": "The blank only adds HfO₂ to HfO₂, which should shift nothing, yet its vacuum step lies 0.26 ± 0.05 V from that of the stack with no layer, for an unknown cause. So the zero of these shifts is unsure by about that much, and those from the blank were mostly more negative than the measured ones.", "threshold_shift_of_all_cells_V": {"mean": -0.348, "standard_error": 0.078, "cells": 126, "mean_from_the_stack_with_no_layer": -0.085}, "r2SCAN": {"vacuum_step_hafnia_less_silica_eV": -1.542, "slab_gap_eV": 4.117, "highest_filled_state_shares": {"O": 0.94, "Si": 0.0, "Hf": 0.04, "B": 0.02, "La": 0.0}, "lowest_empty_state_shares": {"O": 0.4, "Si": 0.0, "Hf": 0.6, "B": 0.0, "La": 0.0}, "threshold_shift_V": -0.288, "largest_force_left_eV_per_angstrom": 0.569, "dopants": {"B": {"effective_coordination_number": 2.97, "oxygen_bond_angstrom": 1.371, "share_of_its_oxygens_on_Si": 0.12, "share_of_its_oxygens_on_Hf": 0.62}, "La": {"effective_coordination_number": 6.36, "oxygen_bond_angstrom": 2.466, "share_of_its_oxygens_on_Si": 0.5, "share_of_its_oxygens_on_Hf": 0.5}}, "Si_O_Si_bridges": 45, "oxygens_on_one_Si": 6, "O_O_bonds": 0}, "structure_from_the_learned_potentials": {"cell_angstrom": [10.5, 10.5, 29.0], "elements": "O O Si O O Si O O O O Si Si O Si O O Si Si Si O Si O O O Si Si O O O O Si Si O O O O Si O O O O O Si O Si Si O Si O O O O Si O O O O O O O O Si O Si Si Si O O Si O O O O O Hf O O O O O O Hf Hf Hf Hf O Hf Hf O O O O O O O Hf O Hf O O O O O O Hf O Hf Hf O O Hf O Hf O O O O O Hf Hf Hf O O Hf O O O Hf O O O Hf Hf O O Hf O O O O Hf Hf O O O B O O O O O B O O O O O B B O La B B La", "tags": "10011100110111100111001010010100011010000001010000110001011001111111010121122121211112211111222221211221122211222122111111112222111221221211222211111111111111111111", "positions_angstrom": [[8.948, 6.506, 12.778], [4.109, 6.675, 7.596], [1.584, 4.051, 8.119], [9.181, 9.182, 12.212], [7.269, 5.622, 11.167], [1.388, 4.37, 11.217], [2.352, 7.379, 5.843], [8.678, 5.124, 7.736], [3.921, 1.886, 10.592], [8.829, 3.389, 9.825], [1.629, 8.667, 6.563], [7.986, 5.228, 12.564], [0.541, 7.833, 13.339], [1.283, 9.251, 9.604], [5.917, 8.776, 12.562], [1.655, 8.47, 8.19], [7.398, 9.168, 8.652], [1.365, 7.217, 12.048], [9.091, 10.126, 10.911], [4.928, 3.071, 13.102], [3.836, 0.393, 6.421], [2.869, 3.189, 7.651], [2.786, 6.87, 12.756], [0.127, 3.354, 7.955], [3.661, 5.465, 12.677], [7.943, 5.652, 6.372], [7.91, 9.407, 5.552], [10.267, 9.772, 9.837], [6.96, 10.434, 7.732], [1.586, 8.239, 10.834], [5.672, 6.67, 8.016], [6.789, 10.482, 6.111], [5.194, 10.15, 5.871], [2.139, 0.111, 9.706], [0.946, 5.27, 15.247], [5.534, 3.272, 6.777], [9.377, 7.99, 13.309], [0.074, 8.82, 6.075], [6.182, 8.06, 8.712], [6.534, 6.389, 6.684], [7.602, 4.289, 5.5], [2.514, 9.981, 6.169], [3.943, 3.288, 6.422], [4.519, 9.886, 10.469], [9.007, 8.393, 6.278], [5.111, 10.028, 12.009], [3.984, 0.674, 8.026], [2.973, 6.073, 6.59], [8.116, 2.613, 7.403], [3.692, 1.853, 5.667], [0.404, 3.124, 11.47], [1.859, 4.334, 9.686], [9.042, 3.619, 8.251], [3.614, 4.779, 5.768], [7.008, 1.477, 5.467], [4.702, 5.626, 11.445], [8.846, 6.849, 5.725], [0.724, 5.842, 11.474], [8.608, 3.725, 12.407], [8.65, 8.45, 7.876], [5.913, 5.393, 8.984], [3.696, 0.552, 9.659], [9.105, 1.207, 11.321], [9.326, 2.814, 11.262], [5.138, 2.334, 11.656], [5.922, 5.0, 10.556], [6.95, 5.224, 13.81], [5.952, 3.395, 10.718], [7.038, 2.917, 6.237], [7.737, 9.724, 10.112], [1.665, 5.462, 7.341], [5.942, 0.949, 11.95], [0.519, 5.915, 23.527], [9.466, 7.438, 17.964], [2.74, 4.268, 19.505], [8.159, 7.656, 21.518], [5.439, 0.661, 21.713], [4.607, 0.556, 18.089], [8.203, 2.405, 23.472], [8.399, 9.528, 17.471], [0.514, 2.415, 23.532], [5.315, 9.113, 18.124], [2.717, 7.615, 19.352], [0.117, 5.81, 18.406], [5.627, 3.937, 14.818], [0.512, 9.418, 23.533], [6.911, 4.156, 23.1], [8.066, 7.837, 19.37], [3.856, 7.853, 17.674], [7.254, 1.585, 17.374], [9.494, 4.108, 17.982], [6.9, 2.286, 19.652], [8.159, 4.154, 21.514], [8.203, 9.401, 23.478], [5.438, 4.161, 21.71], [1.661, 7.666, 23.104], [0.188, 0.663, 21.716], [2.858, 0.644, 19.287], [2.909, 7.672, 21.517], [1.594, 9.504, 19.196], [9.388, 9.402, 19.843], [8.159, 0.653, 21.52], [5.438, 7.664, 21.712], [2.043, 1.077, 17.346], [5.479, 2.461, 18.102], [0.186, 7.666, 21.717], [4.323, 2.412, 21.999], [6.91, 7.656, 23.103], [3.866, 10.376, 13.072], [4.131, 2.648, 19.671], [1.659, 0.666, 23.107], [8.208, 5.9, 23.473], [9.574, 2.41, 22.001], [9.413, 2.372, 19.836], [5.762, 2.409, 23.527], [2.954, 9.417, 23.477], [4.725, 3.265, 16.509], [1.379, 5.934, 19.919], [8.084, 3.942, 19.458], [0.051, 9.224, 17.86], [0.39, 2.496, 18.002], [8.551, 8.24, 14.646], [9.976, 0.734, 18.027], [8.216, 0.645, 19.214], [2.91, 4.164, 21.514], [2.96, 5.916, 23.468], [2.957, 2.419, 23.476], [9.576, 5.91, 22.001], [1.372, 7.32, 17.72], [1.285, 9.583, 16.26], [3.944, 5.891, 19.787], [9.572, 9.413, 22.004], [6.908, 0.656, 23.104], [6.8, 9.508, 19.462], [5.766, 5.91, 23.524], [4.326, 5.913, 21.995], [9.013, 5.876, 19.866], [0.188, 4.161, 21.716], [1.651, 2.337, 19.564], [4.027, 9.304, 19.866], [1.664, 4.163, 23.102], [4.322, 9.413, 22.002], [5.761, 9.409, 23.53], [2.909, 0.67, 21.52], [2.978, 0.404, 15.221], [7.624, 9.804, 16.376], [3.954, 8.759, 14.831], [4.217, 5.486, 14.206], [6.365, 9.216, 16.362], [6.47, 4.589, 18.345], [7.883, 0.342, 15.491], [2.106, 0.201, 16.246], [5.973, 5.778, 16.31], [7.108, 2.617, 15.228], [2.613, 4.288, 12.275], [6.49, 7.014, 18.338], [1.587, 4.36, 17.88], [0.715, 4.069, 15.542], [7.442, 1.552, 15.959], [0.436, 2.884, 15.894], [6.274, 7.602, 14.437], [3.607, 9.998, 14.354], [6.279, 5.801, 17.609], [2.501, 7.2, 15.569]]}, "structure_after_r2SCAN": {"cell_angstrom": [10.5, 10.5, 29.0], "elements": "O O Si O O Si O O O O Si Si O Si O O Si Si Si O Si O O O Si Si O O O O Si Si O O O O Si O O O O O Si O Si Si O Si O O O O Si O O O O O O O O Si O Si Si Si O O Si O O O O O Hf O O O O O O Hf Hf Hf Hf O Hf Hf O O O O O O O Hf O Hf O O O O O O Hf O Hf Hf O O Hf O Hf O O O O O Hf Hf Hf O O Hf O O O Hf O O O Hf Hf O O Hf O O O O Hf Hf O O O B O O O O O B O O O O O B B O La B B La", "tags": "10011100110111100111001010010100011010000001010000110001011001111111010121122121211112211111222221211221122211222122111111112222111221221211222211111111111111111111", "positions_angstrom": [[8.793, 6.524, 12.924], [4.109, 6.675, 7.596], [1.584, 4.051, 8.119], [9.295, 9.118, 12.148], [7.426, 5.552, 11.067], [1.401, 4.231, 11.166], [2.352, 7.379, 5.843], [8.678, 5.124, 7.736], [4.02, 1.806, 10.539], [8.843, 3.339, 9.818], [1.629, 8.667, 6.563], [8.061, 5.129, 12.496], [0.566, 7.666, 13.274], [1.311, 9.198, 9.61], [6.235, 8.703, 12.302], [1.655, 8.47, 8.19], [7.398, 9.168, 8.652], [1.316, 7.028, 11.95], [9.15, 10.112, 10.882], [4.89, 2.952, 12.988], [3.836, 0.393, 6.421], [2.869, 3.189, 7.651], [2.789, 6.699, 12.543], [0.127, 3.354, 7.955], [3.703, 5.31, 12.539], [7.943, 5.652, 6.372], [7.91, 9.407, 5.552], [10.342, 9.848, 9.812], [6.96, 10.434, 7.732], [1.447, 8.046, 10.74], [5.672, 6.67, 8.016], [6.789, 10.482, 6.111], [5.194, 10.15, 5.871], [2.309, -0.076, 9.858], [0.973, 5.075, 15.002], [5.534, 3.272, 6.777], [9.443, 7.982, 13.272], [0.074, 8.82, 6.075], [6.182, 8.06, 8.712], [6.534, 6.389, 6.684], [7.602, 4.289, 5.5], [2.514, 9.981, 6.169], [3.943, 3.288, 6.422], [4.843, 9.855, 10.221], [9.007, 8.393, 6.278], [5.419, 9.95, 11.758], [3.984, 0.674, 8.026], [2.973, 6.073, 6.59], [8.116, 2.613, 7.403], [3.692, 1.853, 5.667], [0.5, 2.923, 11.319], [1.898, 4.371, 9.664], [9.042, 3.619, 8.251], [3.614, 4.779, 5.768], [7.008, 1.477, 5.467], [4.83, 5.564, 11.422], [8.846, 6.849, 5.725], [0.62, 5.631, 11.516], [8.84, 3.719, 12.383], [8.65, 8.45, 7.876], [5.913, 5.393, 8.984], [3.812, 0.465, 9.63], [9.101, 1.16, 11.361], [9.399, 2.735, 11.214], [5.236, 2.249, 11.568], [6.039, 4.942, 10.515], [6.919, 4.95, 13.607], [6.058, 3.346, 10.676], [7.038, 2.917, 6.237], [7.797, 9.709, 10.1], [1.665, 5.462, 7.341], [6.146, 0.925, 11.824], [0.843, 5.577, 22.983], [9.711, 7.081, 17.406], [3.108, 3.937, 18.908], [8.484, 7.318, 20.974], [5.763, 0.323, 21.169], [4.854, 0.25, 17.542], [8.528, 2.066, 22.929], [8.741, 9.262, 16.914], [0.838, 2.077, 22.988], [5.629, 8.835, 17.592], [3.034, 7.308, 18.847], [0.407, 5.477, 17.867], [5.599, 3.755, 14.717], [0.836, 9.079, 22.989], [7.236, 3.817, 22.556], [8.366, 7.492, 18.845], [4.144, 7.56, 17.148], [7.491, 1.107, 16.979], [9.762, 3.786, 17.442], [7.199, 1.982, 19.17], [8.484, 3.815, 20.971], [8.528, 9.063, 22.934], [5.763, 3.822, 21.166], [1.986, 7.328, 22.56], [0.513, 0.325, 21.172], [3.141, 0.33, 18.786], [3.234, 7.334, 20.973], [1.903, 9.207, 18.713], [9.7, 9.046, 19.306], [8.484, 0.314, 20.976], [5.763, 7.326, 21.168], [2.279, 0.804, 16.877], [5.77, 2.116, 17.646], [0.511, 7.327, 21.173], [4.648, 2.073, 21.455], [7.234, 7.318, 22.559], [4.072, 10.198, 12.681], [4.466, 2.261, 19.218], [1.984, 0.327, 22.563], [8.533, 5.562, 22.929], [9.899, 2.072, 21.458], [9.731, 2.059, 19.302], [6.087, 2.071, 22.983], [3.279, 9.079, 22.934], [4.634, 3.245, 16.466], [1.717, 5.572, 19.36], [8.399, 3.613, 18.94], [0.297, 8.902, 17.404], [0.676, 2.184, 17.523], [8.714, 8.337, 14.661], [10.291, 0.42, 17.548], [8.508, 0.296, 18.666], [3.234, 3.825, 20.97], [3.284, 5.578, 22.924], [3.281, 2.08, 22.932], [9.901, 5.571, 21.457], [1.619, 7.074, 17.294], [1.51, 9.321, 15.779], [4.28, 5.575, 19.248], [9.897, 9.074, 21.46], [7.232, 0.318, 22.56], [7.118, 9.18, 18.927], [6.09, 5.571, 22.98], [4.651, 5.574, 21.452], [9.348, 5.541, 19.338], [0.513, 3.822, 21.172], [1.976, 2.05, 19.062], [4.349, 8.98, 19.345], [1.988, 3.825, 22.558], [4.646, 9.075, 21.459], [6.086, 9.07, 22.987], [3.234, 0.332, 20.977], [3.161, 0.203, 14.766], [8.078, 9.315, 15.636], [4.134, 8.555, 14.401], [4.224, 5.371, 14.073], [6.667, 8.864, 15.867], [6.773, 4.276, 17.895], [8.055, 0.102, 14.932], [2.306, -0.048, 15.785], [6.102, 5.52, 15.97], [6.915, 2.277, 15.071], [2.657, 4.142, 12.172], [6.733, 6.694, 17.951], [1.865, 4.029, 17.354], [0.82, 3.827, 15.14], [7.531, 1.155, 15.571], [0.626, 2.611, 15.385], [6.276, 7.356, 14.084], [3.8, 9.799, 13.942], [6.493, 5.498, 17.249], [2.632, 7.02, 15.222]]}, "run_times": ["melt and quench of 2 cells with the learned potential PET-MAD, 64 runs (164 atoms): 2,804 to 8,060 s each on 4 vCPUs (AMD EPYC, Intel Xeon).", "r²SCAN relaxation, 128 runs (164 atoms): 140 to 1,223 s each on 16 vCPUs (AMD EPYC, Intel Xeon).", "HSE06 single point, 4 runs (164 atoms): 433 to 554 s each on 16 vCPUs (AMD EPYC)."]}